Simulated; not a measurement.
{"formula": "C8H4KNO2", "space_group": "P2_1/c", "property": "refractive index and optical absorption", "method": {"name": "r²SCAN+rVV10 by independent particles, moved to HSE06's gap, without excitons, local fields, phonons or spin–orbit coupling", "program": "dft", "known_error": "In our tests on 54 crystals with direct gaps over 1.2 eV, it missed the refractive index measured below the gap by 3% on average, while Abbe numbers were about a quarter too high, and absorption near the edge was often only half the measured."}, "notes": ["Local fields would lower the index and the absorption most for light polarised perpendicular to its layers. In our tests on four layered semiconductors, that index less the one within the layers was 0.2 to 0.6 too high, so a large birefringence may be half the real one, and a small one many times too small or of the wrong sign.", "The onsets share the error of HSE06's gap. In our tests on 150 semiconductors to which it gave 1 to 4 eV, HSE06 missed the measured gap by 0.3 eV on average, and was up to about 1 eV too narrow in ionic ones.", "The remaining notes are on the crystal's structure and ground state.", "The gap in r²SCAN+rVV10 is typically 20 to 30% too narrow, by our tests."], "structure": {"cell": {"a": 3.732, "b": 26.897, "c": 7.407, "beta": 106.25}, "sites": [["K", "4e", 0.2475, 0.03, 0.2421], ["C", "4e", 0.0819, 0.0723, 0.6488], ["C", "4e", 0.1265, 0.1555, 0.4707], ["C", "4e", 0.2139, 0.1235, 0.6224], ["C", "4e", 0.2923, 0.2026, 0.4987], ["C", "4e", 0.3759, 0.6831, 0.6771], ["C", "4e", 0.4582, 0.1368, 0.7942], ["C", "4e", 0.4786, 0.0927, 0.9203], ["C", "4e", 0.465, 0.7162, 0.8287], ["O", "4e", 0.1516, 0.5487, 0.9725], ["O", "4e", 0.3297, 0.5906, 0.4141], ["N", "4e", 0.2514, 0.0555, 0.8266], ["H", "4e", 0.0635, 0.6447, 0.1632], ["H", "4e", 0.2334, 0.2293, 0.3846], ["H", "4e", 0.1826, 0.6932, 0.5432], ["H", "4e", 0.3429, 0.753, 0.8127]], "relaxed_in": "r²SCAN+rVV10", "starting_structure": "a measured one from the Crystallography Open Database"}, "values": {"refractive_index_at_long_wavelengths": 1.81, "electronic_permittivity": 3.27, "refractive_index_at_589_nm": 1.87, "refractive_index_at_589_nm_by_polarisation": {"at 22° from a": 1.58, "along b": 1.93, "at 38° from c": 2.06}, "birefringence_at_long_wavelengths": 0.427, "birefringence_at_589_nm": 0.482, "abbe_number": 18, "onset_of_direct_absorption_at_1_per_μm_eV": 3.88, "onset_above_band_gap_eV": 0.07, "onset_of_direct_absorption_at_10_per_μm_eV": 4.44, "direct_absorption_at_589_nm_per_μm": 0, "efficiency_of_an_ideal_solar_cell_0.5_μm_thick_by_direct_absorption_percent": 0.1}, "ground_state": {"method": "r²SCAN+rVV10", "program": "dft", "energy_above_hull_meV_per_atom": 187, "magnetic_order": "none"}, "notes_on_the_results": {"notes": ["Every transition is moved up by 0.81 eV, which makes the least direct gap 3.81 eV, as in HSE06. That is also its band gap.", "The transition across r²SCAN+rVV10's least direct gap, at Γ, is weak: its Kane energy 2|p|²/m is 0.02 eV, as a mean over polarisations. Several states lie at each end, and the Kane energy is summed over those at one end. The first transition at that point whose mean Kane energy is 1 eV or more lies 0.70 eV higher.", "Some polarisation reaches 1 per μm at 3.85 eV, and at 4.17 eV all of them do, a spread of 0.32 eV. The first polarisation lies along b and the last at 27° from c, 90° apart.", "Up to 11 eV, the mean ε₂, smoothed by 0.1 eV, has 5 peaks, of which the lowest in energy and the most prominent are 7.2 at 5.0 eV, 2.9 at 5.9 eV, 2.1 at 6.3 eV and 2.4 at 7.0 eV.", "The remaining notes are on the crystal's structure and ground state.", "Its volume ends 5% smaller than in the measured structure from which it began. The calculation leaves out thermal and zero-point expansion."]}, "run_times": {"this_property": ["HSE06 single point with band energies (64 atoms, 12 k-points, bands at 6 k-points): 34 s on 32 vCPUs (AMD EPYC).", "r²SCAN+rVV10 single point with independent-particle optics (64 atoms, 28 k-points, 289 bands, k·p interpolation between the k-points): 61 s on 16 vCPUs (AMD EPYC).", "r²SCAN+rVV10 single point with independent-particle optics (64 atoms, 28 k-points, 1 k-point for the optics, 93 empty bands): 37 s on 16 vCPUs (AMD EPYC).", "Together these used 44 vCPU-minutes."]}}